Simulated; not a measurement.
{"formula": "BiInS3", "space_group": "P2_1/m", "property": "lattice thermal conductivity", "of": {"temperature_K": 600}, "method": {"name": "the phonons' Boltzmann equation with three-phonon, four-phonon and isotope scattering, and wave-like tunnelling between branches, on forces from r²SCAN+rVV10", "program": "The DFT code, phono3py 4.13 and FourPhonon 1.3, with our own scripts for the force constants", "known_error": "In our tests near 300 K, some in PBEsol, crystals that were too anharmonic for this method or had imaginary modes came out at 0.3 to 4 times the measured value."}, "notes": ["The crystal is taken as perfectly ordered, and any mixing of its elements on one kind of site, as in a solid solution, would usually lower the conductivity, and greatly if their masses differ widely.", "Wavevectors q are in the reciprocal axes of the conventional cell.", "The vibrations are calculated without spin–orbit coupling, which can shift them with such heavy atoms.", "The remaining notes are on the crystal's structure and ground state.", "Without spin–orbit coupling, the gap in r²SCAN+rVV10 of a compound of Pb, Bi or Po can be far wider than the real one, as it is in PbTe and Bi₂Te₃.", "With spin–orbit coupling a gap in r²SCAN+rVV10 is usually too narrow, so it needn't be nearer the real one than the gap without."], "caution": "Some of these results are doubtful; see the notes after them.", "structure": {"cell": {"a": 6.535, "b": 3.887, "c": 9.791, "beta": 92.66}, "sites": [["Bi", "2e", 0.1092, 0.25, 0.3512], ["In", "2e", 0.7436, 0.25, 0.9946], ["S", "2e", 0.0713, 0.25, 0.851], ["S", "2e", 0.4269, 0.25, 0.1474], ["S", "2e", 0.748, 0.25, 0.4799]], "relaxed_in": "r²SCAN+rVV10", "starting_structure": "a calculated one from the Materials Project"}, "values": {"conductivity_W_per_m_K": null}, "ground_state": {"method": "r²SCAN+rVV10", "program": "dft", "energy_above_hull_meV_per_atom": 29, "magnetic_order": "none"}, "notes_on_the_results": {"notes": ["The conductivity isn't settled, since at 600 K the calculated widths of its phonons are on average 8.7% of their frequencies, and we trust this perturbation theory only up to 8%. The fitted force constants give no imaginary phonon.", "The solution itself came to 0.98 W/(m K), as a mean over directions. That and the figures below may be far off, and count as no values. In our tests, crystals that were too anharmonic mostly came out at 0.4 to 0.9 times their measured conductivities, but CuI at 4 times. The force constants were fitted to the forces in 142 randomly displaced supercells, with Born charges found by perturbation theory with r²SCAN.", "By direction, the solution came to 0.77 W/(m K) along a, 1.28 along b and 0.92 along c, and its principal values are 0.61, 1.06 and 1.28. The lowest lies 34° from the normal to b and c.", "The heat capacity is 1.64 MJ/(m³ K). In displacements as large as classical thermal motion's, the cubic forces are 27% of the harmonic ones. The strongest bonds set that figure, which says little of a loosely held atom. Over all the modes, most of which carry little heat, the phonons' widths are on average 8.7% of their frequencies. Four-phonon collisions make 16% of the scattering of those that carry the heat.", "Half of the heat is carried by phonons below 30 cm⁻¹, and nine tenths below 141, in a spectrum that reaches 307. Half is carried by free paths of over 11 nm, in modes that hold 0.79% of the heat capacity. Half is carried by phonons that are faster than 1.7 km/s, and half by those that live longer than 6.3 ps. These medians follow whichever modes still carry the heat, so more scattering can raise them. Those figures are of the mean over directions. In the worst one, half of the heat is carried by modes that hold 0.19% of the heat capacity, and the carriers' velocities have a median component that way of 1.1 km/s, and their lifetimes a median of 13 ps. In the best, those are 1.4%, 1.3 km/s and 3.4 ps.", "By frequency, in steps of 20 cm⁻¹ from zero, the shares of the heat are 27, 35, 12, 6, 5, 3, 1, 2, 2 and 2%, with 5% above 200. By branch, counted from the lowest at each wavevector, the first 6 carry 21, 21, 23, 7, 4 and 2%, and the other 24 together 22%.", "These are the 8 modes with the largest shares of the heat on this mesh of 945 wavevectors, each with its number of equivalent wavevectors, its frequency, speed and lifetime, and their joint share: branch 3 at q = (0, 0, 1/7), ×2, 18 cm⁻¹, 3.7 km/s, 34 ps, 3.9%; branch 3 at q = (1/9, 0, 0), ×2, 20 cm⁻¹, 3.5 km/s, 28 ps, 3.4%; branch 2 at q = (0, 1/15, 1/7), ×4, 17 cm⁻¹, 2.2 km/s, 28 ps, 2.2%; branch 3 at q = (0, 1/15, 0), ×2, 24 cm⁻¹, 4.0 km/s, 14 ps, 2.2%; branch 2 at q = (0, 0, 1/7), ×2, 11 cm⁻¹, 2.1 km/s, 43 ps, 1.6%; branch 3 at q = (0, 1/15, 1/7), ×4, 29 cm⁻¹, 3.5 km/s, 7.5 ps, 1.6%; branch 2 at q = (1/9, 0, −1/7), ×2, 16 cm⁻¹, 2.0 km/s, 45 ps, 1.5%; branch 3 at q = (1/9, 1/15, 0), ×4, 29 cm⁻¹, 3.3 km/s, 8.1 ps, 1.5%. The modes nearest Γ also stand for the longer waves that the mesh misses, so their shares, and those of the lowest frequencies, depend on the mesh. The four-phonon rates are sampled at random, so the lifetime and share of a mode that is scattered mostly that way can be far off.", "It would be 14% higher without four-phonon scattering, the same with one isotope of each element, and 1% lower by relaxation times, which treat every collision as resisting the flow. Tunnelling between modes gives 31% of it, or 0.31 W/(m K), which is left out of the shares of the heat above. Our own correction for the longest sound waves, which phono3py's mesh samples poorly, gives 9% of the conductivity. In grains of 100 nm, whose walls scatter every phonon, it is 0.85 W/(m K), or 87% as much. Of the heat in those grains, tunnelling aside, half is carried below 37 cm⁻¹ and nine tenths below 162, and the lowest three branches carry 57%. With the bulk crystal's tunnelling, the conductivity within such a grain is 0.64 W/(m K) along a, 1.16 along b and 0.76 along c. Tunnelling isn't calculated again for the mean values without four-phonon scattering, with one isotope of each element and in grains, but is held at 0.31 W/(m K).", "By the fitted force constants, the lowest optical mode at Γ is 41 cm⁻¹, with 81% of its kinetic energy on Bi; and the lowest mode of the waves that double the cell, at q = (0, 0, 1/2), is 18 cm⁻¹, moving the atoms mostly along a, with 41% of its kinetic energy on Bi, 35% on In and 24% on S. Under 40 cm⁻¹ the fit can be off by tens of cm⁻¹, and can hide a weak instability.", "At 600 K its phonons are strongly damped. Heat then also shifts their frequencies, which is left out, and can change the value by a third or more.", "Its harmonic spectrum, by frozen waves, leaves it unsettled whether any mode is imaginary.", "The remaining notes are on the crystal's structure and ground state.", "The crystal lies 29 meV per atom above another structure of this formula, one built by analogy with a form of InSbS₃, in space group Pnma."]}, "run_times": {"this_property": ["Drawing of randomly displaced supercells: 2 s on 4 vCPUs (AMD EPYC).", "r²SCAN+rVV10 single point, 146 runs: from 7 s (30 atoms, 10 k-points) to 37 s (50 atoms, 24 k-points) on 16 vCPUs (AMD EPYC), summing to 32 min.", "r²SCAN DFPT permittivity and Born charges with their ground state (10 atoms, 60 k-points, further k-points of its own for the field's response): 39 s on 16 vCPUs (AMD EPYC).", "phono3py and FourPhonon, phonon Boltzmann transport with three-phonon scattering and randomly sampled four-phonon processes, after a fit of force constants to given forces (10 atoms, 945 three-phonon q-points): 5.5 min on 16 vCPUs (Intel Xeon).", "Together these used 10 vCPU-hours."]}}